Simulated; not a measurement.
{"formula": "BaHfSe2S", "space_group": "P4/mmm", "property": "Bader charges", "method": {"name": "r²SCAN+rVV10, with Bader's analysis of the density", "program": "our DFT code", "known_error": "In our tests on over 100 crystals, our DFT code's and VASP's mean charges of an element differed by 0.01 e in the median, and by about 0.3 e at most, in perchlorates, where our DFT code's match a calculation with all the electrons."}, "notes": ["A Bader charge is not an oxidation state: in a salt it's usually smaller, and in an alloy it also counts how the atoms share the space.", "Our own script averages the atoms' charges, and gives any maximum of the density on a bond between two like atoms of a non-metal or metalloid to those atoms.", "The values leave out spin–orbit coupling.", "The remaining notes are on the crystal's structure and ground state.", "With spin–orbit coupling a gap in r²SCAN+rVV10 is usually too narrow, so it needn't be nearer the real one than the gap without."], "caution": "The crystal's structure or ground state is in some doubt; see the notes after the results.", "structure": {"cell": {"a": 5.226, "c": 4.934}, "sites": [["Ba", "1a", 0, 0, 0], ["Hf", "1d", 0.5, 0.5, 0.5], ["Se", "2e", 0, 0.5, 0.5], ["S", "1c", 0.5, 0.5, 0]], "relaxed_in": "r²SCAN+rVV10", "starting_structure": "a calculated one from the Alexandria database"}, "values": {"mean_charges_e": {"Ba": 1.55, "Hf": 2.17, "Se": -1.23, "S": -1.26}, "mean_basin_volumes_Å3": {"Ba": 28.5, "Hf": 12.3, "Se": 32.5, "S": 28.9}}, "ground_state": {"method": "r²SCAN+rVV10", "program": "our DFT code", "energy_above_hull_meV_per_atom": 73, "magnetic_order": "none"}, "notes_on_the_results": {"notes": ["The remaining notes are on the crystal's structure and ground state.", "At its size, the gap in r²SCAN+rVV10 is typically 20 to 40% too narrow, by our tests, and can be under half the real one."]}, "run_times": {"this_property": ["Our DFT code, r²SCAN+rVV10 single point with Bader charges (5 atoms, 288 k-points): 9 s on 4 vCPUs (AMD EPYC)."]}}